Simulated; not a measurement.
{"formula": "Tl4TeSe", "space_group": "P2_1/m", "property": "electric field gradients and quadrupole couplings", "method": {"name": "r²SCAN+rVV10", "program": "dft", "known_error": "In our tests on 74 crystals, 83 quadrupole couplings of various elements lay typically 10% from the measured ones, and within 25% four times in five, though small ones can be far off."}, "notes": ["The gradients are for atoms at rest. Vzz is the tensor's principal value of largest size. A site's number counts its element's sites in the structure's order.", "Spin–orbit coupling is left out, which can move the gradients at and beside Tl and Te. In our tests it moved some heavy elements' by next to nothing, and Bi's in Bi₂Se₃ by over half.", "We haven't compared a gradient at Tl1, Tl2 and Tl3 with measurement, so the known error doesn't cover it.", "The remaining notes are on the crystal's structure and ground state.", "Without spin–orbit coupling, a narrow gap in r²SCAN+rVV10 of a compound of Sb, Te, Hg or Tl can be too wide as well as too narrow.", "With spin–orbit coupling a gap in r²SCAN+rVV10 is usually too narrow, so it needn't be nearer the real one than the gap without."], "caution": "Some of these results are doubtful; see the notes after them.", "structure": {"cell": {"a": 6.187, "b": 6.893, "c": 8.848, "beta": 94.53}, "sites": [["Tl", "2e", 0.1652, 0.25, 0.0631], ["Tl", "2e", 0.82, 0.25, 0.6116], ["Tl", "4f", 0.3101, 0.5055, 0.7517], ["Te", "2e", 0.3238, 0.25, 0.41], ["Se", "2e", 0.6467, 0.25, 0.9215]], "relaxed_in": "r²SCAN+rVV10", "starting_structure": "a calculated one from the Alexandria database"}, "values": {"sites": {"Tl1": {"Vzz_1e21_V_per_m2": -19.1, "asymmetry": 0.81}, "Tl2": {"Vzz_1e21_V_per_m2": -10.9, "asymmetry": 0.3}, "Tl3": {"Vzz_1e21_V_per_m2": 11.2, "asymmetry": 0.5}, "Te": {"Vzz_1e21_V_per_m2": 9.91, "asymmetry": 0.53}, "Se": {"Vzz_1e21_V_per_m2": 5.75, "asymmetry": 0.11, "Vzz_axis": "at 48° to its shortest bond (to Tl)"}}}, "ground_state": {"method": "r²SCAN+rVV10", "program": "dft", "energy_above_hull_meV_per_atom": 24, "magnetic_order": "none"}, "notes_on_the_results": {"notes": ["By Löwdin's projections, Se's p orbital along the axis of Vzz holds 1.44 electrons, and the two across it 1.52 each on average. These counts move charge from anions to cations, so they compare only between sites with like neighbours, and to about 0.03 electron. In our tests an imbalance of under 0.2 electron followed the gradient poorly.", "Where the asymmetry is near 1, Vzz's sign and axis say little."]}, "run_times": {"this_property": ["r²SCAN+rVV10 single point with electric field gradients (12 atoms, 120 k-points): 16 s on 16 vCPUs (Intel Xeon).", "r²SCAN+rVV10 single point (12 atoms, 120 k-points): 18 s on 16 vCPUs (Intel Xeon).", "Together these used 9.1 vCPU-minutes."]}}